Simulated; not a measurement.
{"title": "A matched pair for the selective deposition of Ru: Ru(tmm)(CO)₃, with SiMe₂(NMe₂)₂ as the inhibitor, on Ru(0001) and on AlN", "precursor": "Ru(tmm)(CO)₃ [tricarbonyl(trimethylenemethane)ruthenium]", "inhibitor": "SiMe₂(NMe₂)₂ [bis(dimethylamino)dimethylsilane]", "co-reactant": "H₂ [hydrogen]", "series": ["Selective deposition: Ru(tmm)(CO)₃ [tricarbonyl(trimethylenemethane)ruthenium], after each inhibitor, on two surfaces. The first is bare Ru(0001), and the second is AlN(0001), with NH₂ on three in four of the top Al atoms and NH₃ on the rest", "Selective deposition: Ru(tmm)(CO)₃ [tricarbonyl(trimethylenemethane)ruthenium], after SiMe₂(NMe₂)₂ [bis(dimethylamino)dimethylsilane], on two surfaces. The first is bare Ru(0001), and the second is each member in turn"], "method": "Plane-wave PAW DFT, on periodic slabs. Learned potentials quenched any glass and proposed the poses and paths, and r²SCAN+rVV10 refined the lowest, so it gives the structures, bond lengths and charges. The other functionals' energies are single points on those structures, with hybrids only where the slab has a gap. A lower pose or path may exist, and only a few sorts of first reaction were searched. On a layer those were up to three sorts at what is left of the surface, and one attack on the inhibitor.", "known_errors": "Such calculations failed our test of whether they predict a measured selectivity. A kinetic rule, which we fixed beforehand, turned their energies into a call of growth on one surface, on the other, or with no selectivity. It was right for 22 of 50 published cases (44%), where always saying “no selectivity” is right for 25. Of the 25 selective cases it got 6 and had 3 backwards, and it called 9 of the other 25 selective. Where all the functionals agreed it was right for 19 of 38. On 24 further cases it got 11, as does that same guess. This tests the slabs, the energies and that rule together, and says nothing of any one energy's accuracy. The simpler comparisons of rates that are given here weren't tested themselves, and neither they nor the methods' agreement should be read as a forecast of whether or where a film grows. Each surface is one small, ideal patch, which is taken to stay as it is. A rate is that of the most reactive site that was found, however scarce, so a face with few such sites can seem as reactive as one with many. Steps, grain boundaries, dirt, later reactions, the precursor's decomposition in the gas and the growth of nuclei are left out, so a ratio of first steps' rates isn't a film's selectivity. This method's transition states missed our check against measurements: r²SCAN+rVV10 put 18 of 19, mostly of small molecules on silicon and metals, lower against the gas than experiments do, and was off by 0.38 eV on average (76% of their mean size, or 3.7 decades in a rate at 250 °C), and rev-vdW-DF2 by 0.30 eV (59%). A second check judged r²SCAN+rVV10's mean errors by pass marks that we fixed beforehand. Its measurements are mostly of small molecules, and its desorptions mostly of weakly bound ones, near 200 K. The 55 free-energy barriers to desorption from metals were 22% off, mostly too high, which passes, but is no better than guessing one value for all (rev-vdW-DF2 was 30% off, mostly too low, and misses). Without Au and Ag r²SCAN+rVV10's error is 32%, which would miss. The 31 on bare oxides and graphite were 18% off, which passes (rev-vdW-DF2 was 29% off, and misses). The 20 prefactors of desorption were 1.5 decades off, mostly too high, which only just passes, but is no better than guessing one value for all. The 16 free-energy barriers to a first reaction on metals were 26% off, mostly too low, which misses (rev-vdW-DF2 was 26% off, mostly too low, and misses). The 14 free-energy barriers to a layer's decomposition on metals were 51% off, mostly too high, which misses, and is no better than guessing one value for all (rev-vdW-DF2 was 50% off, and misses). The worst was four times too high, in a perfect layer that left its fragments no free site, and 3 more layers gave no value. The 10 chances that a precursor reacts at a collision were 4.2 decades off, too high in 8, which misses, and is no better than guessing one value for all (rev-vdW-DF2 was 4.0 decades off, too high in 8, and misses). About half of those references are our estimates from the dose that saturates a face, whereas the calculation is for its best site. The 12 chances that H₂ or CH₄ reacts at a collision with a metal were 1.6 decades off, too high in 12, which passes (rev-vdW-DF2 was 1.0 decades off, too high in 10, and passes). The 43 full layers' densities were 27% off, which misses. On metals the outcome was right for 42 of 43 molecules that react on heating, and 18 of 27 that leave whole, which misses. Another 5 of its slowest cases hadn't ended. No rate was checked for a precursor of Mo, Ru or Hf, on a native oxide, or for any precursor on a layer.", "definitions": "Energies are electronic ones, in eV, with no zero-point term. A binding energy, a top and a reaction energy count from the surface and the molecule apart, and are negative where they lie lower. A reaction's top is its highest saddle, or what stands in for one, and its products may lie higher still. Its barrier is that top above the whole molecule's bound state, as it's given. No barrier was searched between that state and the gas or a path's start, so the desorption barrier is taken as the binding's size. A reaction's values are those of the site where its path was followed, and its product may lie lower at another. A table of the fastest reaction's rates takes each method's own fastest at each temperature. But on a layer each reaction's way in from the gas was followed too, and gives the top where it's the harder step. A layer's loss counts from the intact layer, with any co-reactant apart. It's that of one of the better-held molecules, so a weaker one may go sooner, and the last ones later. A method that has no value for it is given r²SCAN+rVV10's in the fates. Those and the uptakes are a freshly dosed layer's, before any co-reactant. A star marks what is bound to the surface, and ·H a molecule or ligand that has taken up a hydrogen.", "rates": {"about": "Rates are by transition-state theory, from each named method's energies on r²SCAN+rVV10's structures, with a value for each temperature. The spread is the range of the methods' logarithms. rev-vdW-DF2 and optB88-vdW are close kin, so their agreement shows little. Gases are ideal, with their translation, rigid rotation, symmetry number and spin. Calculated vibrations are r²SCAN+rVV10's harmonic ones, of the whole molecule and of the surface's light atoms that it engages. A small imaginary one counts as real, and any under 50 cm⁻¹ is raised to that. Estimated vibrations come from a rule of ours, which turns a gas's rigid motions into soft vibrations and is fitted to calculated ones, so their prefactors are only typical ones. On 919 calculated states, most of them outside that fit, it misses the free energy's thermal part by 12% on average (about 13-fold in a rate at 280 °C), and by far more with bulky ligands, so it's shifted to match a like calculated state where there is one. For a bulky precursor that is bonded or reacting on an insulator's layer, that shift instead comes from fits of ours to how tightly its structure is held, made on about 4,000 calculated states. With each face left out in turn, they miss those states' thermal part by 5% on average (about threefold in a rate at 250 °C). They're less sure in the most crowded states, and at a top that is no saddle. On a conductor's layer the same fits are used, and are less sure, since they were made on insulators. They're corrected there by half of their mean miss on the clean face, for that precursor or else for others. Every site is taken to cover 0.2 nm², to match the calculated one, to ignore its neighbours and to trap each molecule that strikes it while it's empty. Desorption follows from that by detailed balance. “At once” marks a constant over kT/h, about 10¹³ s⁻¹, where this theory fails and no spread is given. A reaction's rate is how fast an unreacted site is converted for good, if that were its only reaction. A product can fall back until its by-product leaves, or until a further step uses it up, which is assumed to take a second. Only the time that a site spends unreacted is counted, so a rate can exceed that step's. A layer's group that leaves as a molecule counts as lost only once it's in the gas. An H atom that splits off an arriving molecule on a metal is assumed not to return. The rate includes the wait for a molecule, so it can't exceed the collisions, and methods that all reach that limit may still differ on the barrier. Tunnelling, other conformers and a weakly bound molecule's free gliding are left out, so the spread isn't the whole error. These are single steps on an ideal face, and not rates of growth.", "celsius": [150, 250, 350], "pressures_Pa": {"precursor": 10, "inhibitor": 100, "co-reactant": 100}}, "surfaces": {"Ru(0001)": {"is": "bare Ru(0001)", "work_function_eV": {"r²SCAN+rVV10": 5.15}}, "AlN": {"is": "AlN(0001), with NH₂ on three in four of the top Al atoms and NH₃ on the rest", "note": "The slab is undoped, so the field of the crystal's spontaneous polarisation isn't screened by carriers. Its lowest empty level lies at its back, which narrows its gap and can take an adsorbate's electron.", "slab's_band_edges_from_the_vacuum_eV": {"r²SCAN+rVV10": {"highest_filled": -5.23, "lowest_empty": -2.34}, "HSE06-D3(BJ)": {"highest_filled": -5.87, "lowest_empty": -2.4}}}}, "precursor_on_the_clean_surfaces": {"Ru(0001)": {"cell": "1.01 nm², 64 atoms before the gas, 3×3 k-points and 540 eV", "doubts": ["Some of these results are doubtful; see the notes after them."], "whole_molecule": {"held_by": "10 bonds between its C and the face's Ru, 3 bonds between its Ru and the face's Ru and 1 bond between its O and the face's Ru", "shortest_distances_Å": {"its C to the face's Ru": 2.0, "its Ru to the face's Ru": 2.66, "its O to the face's Ru": 2.19}, "its_most_stretched_bond": "Ru–C, by 61%", "bader_charge_of_the_bound_molecule_e": -1.39, "binding_energy_eV": {"r²SCAN+rVV10": -4.17, "rev-vdW-DF2": -3.54, "optB88-vdW": -3.2, "spread": "0.97 eV (23%)"}, "vibrations": "calculated", "desorption": {"log10_prefactor_per_second_at_250_C": 18.9, "log10_rate_constant_per_second": {"r²SCAN+rVV10": [-32.3, -22.5, -15.8], "rev-vdW-DF2": [-24.7, -16.3, -10.7], "optB88-vdW": [-20.7, -13.1, -8.0], "spread": [11.6, 9.4, 7.8]}}}, "fastest_reaction_by_r²SCAN+rVV10_at_250_C": {"equation": "Ru(tmm)(CO)₃ → C₇H₅O₃Ru* + H*, by C–H scission", "doubts": ["Its top is the highest structure on the lowest way through all that DFT's search calculated, and may be no true saddle.", "Some of these results are doubtful; see the notes after them."], "sort": "scission of one of its C–H bonds", "lengths_at_its_top_Å": {"C–H, parting": 1.57}, "bader_charge_of_the_gas's_atoms_at_its_end_e": -1.74, "reaction_energy_eV": {"r²SCAN+rVV10": -4.55, "rev-vdW-DF2": -3.88, "optB88-vdW": -3.49, "spread": "1.06 eV (23%)"}, "vibrations": "calculated", "log10_prefactor_per_second_at_250_C": 13.1, "notes_on_the_results": {"doubts": ["An approximate top stands in for its transition state, so its rate is rough."]}}, "other_reactions": [{"equation": "Ru(tmm)(CO)₃ → Ru(tmm)(CO)₂* + CO*", "doubts": ["Some of these results are doubtful; see the notes after them."], "r²SCAN+rVV10": {"reaction_energy_eV": -4.26}, "notes_on_the_results": {"doubts": ["At 250 °C its product mostly falls back.", "Its top has no imaginary vibration among the atoms that were moved, so it's very flat, or needs more of the face to move.", "Its reaction energy is that of a lower form of the product, to which no way was calculated."]}}], "notes_on_the_results": {"doubts": ["The bound molecule has a bond far longer than in the gas (Ru–C, by 61%), so it's only loosely called whole. Its binding, and the barriers that count from it, are those of a molecule that has already opened or partly come apart."]}}, "AlN": {"cell": "1.00 nm², 144 atoms before the gas, 1×1 k-points and 540 eV", "whole_molecule": {"held_by": "no bond or hydrogen bond, going by distances", "shortest_distances_Å": {"its O to the face's H": 2.48}, "bader_charge_of_the_bound_molecule_e": -0.02, "binding_energy_eV": {"r²SCAN+rVV10": -0.53, "rev-vdW-DF2": -0.44, "optB88-vdW": -0.63, "HSE06-D3(BJ)": -0.54, "ωB97M-V": -0.55, "spread": "0.19 eV (36%)"}, "vibrations": "calculated", "desorption": {"log10_prefactor_per_second_at_250_C": 16.9, "log10_rate_constant_per_second": {"r²SCAN+rVV10": [11.9, 12.9, "at once"], "rev-vdW-DF2": ["at once", "at once", "at once"], "optB88-vdW": [10.7, 11.9, 12.7], "HSE06-D3(BJ)": [11.8, 12.8, "at once"], "ωB97M-V": [11.6, 12.7, "at once"]}}}, "fastest_reaction_by_r²SCAN+rVV10_at_250_C": {"equation": "Ru(tmm)(CO)₃ → Ru(tmm)(CO)₂* + CO", "doubts": ["Some of these results are doubtful; see the notes after them."], "sort": "loss of its CO to the gas", "lengths_at_its_top_Å": {"Ru–C, parting": 2.12, "Ru–N, forming": 3.34}, "reaction_energy_with_the_by_product_in_the_gas_eV": {"r²SCAN+rVV10": 0.76, "rev-vdW-DF2": 0.86, "optB88-vdW": 0.62, "HSE06-D3(BJ)": 0.68, "ωB97M-V": 0.45, "spread": "0.41 eV (54%)"}, "desorption_barrier_of_the_by_product_eV": {"r²SCAN+rVV10": 0.17, "rev-vdW-DF2": 0.16, "optB88-vdW": 0.23, "HSE06-D3(BJ)": 0.19, "ωB97M-V": 0.18, "spread": "0.07 eV (41%)"}, "vibrations": "calculated", "log10_prefactor_per_second_at_250_C": 13.2, "notes_on_the_results": {"doubts": ["Its saddle is very loose, or another motion's."]}}, "other_reactions": [{"equation": "N–H* + Ru(tmm)(CO)₃ → N–Ru(CO)₃(tmm·H)*", "doubts": ["Some of these results are doubtful; see the notes after them."], "r²SCAN+rVV10": {"reaction_energy_eV": 0.75}, "notes_on_the_results": {"doubts": ["At 250 °C its product mostly falls back.", "Another proposed path, which might be lower, came to nothing in DFT.", "A path with a saddle 0.27 eV lower was passed over, for its poorer product or its other stages.", "Its reaction energy is that of a lower form of the product, to which no way was calculated."]}}]}}, "inhibitor_on_the_clean_surfaces": {"Ru(0001)": {"cell": "1.01 nm², 64 atoms before the gas, 3×3 k-points and 510 eV", "whole_molecule": {"held_by": "2 bonds between its N and the face's Ru", "shortest_distances_Å": {"its N to the face's Ru": 2.3}, "its_most_stretched_bond": "Si–N, by 4%", "bader_charge_of_the_bound_molecule_e": 0.05, "binding_energy_eV": {"r²SCAN+rVV10": -2.08, "rev-vdW-DF2": -1.63, "optB88-vdW": -1.66, "spread": "0.45 eV (22%)"}, "vibrations": "calculated", "desorption": {"log10_prefactor_per_second_at_250_C": 20.5, "log10_rate_constant_per_second": {"r²SCAN+rVV10": [-3.6, 1.0, 4.1], "rev-vdW-DF2": [1.7, 5.3, 7.8], "optB88-vdW": [1.4, 5.0, 7.5], "spread": [5.3, 4.3, 3.7]}}}, "fastest_reaction_by_r²SCAN+rVV10_at_250_C": {"equation": "SiMe₂(NMe₂)₂ → C₆H₁₇N₂Si* + H*, by C–H scission", "doubts": ["Some of these results are doubtful; see the notes after them."], "sort": "scission of one of its C–H bonds", "lengths_at_its_top_Å": {"C–H, parting": 1.42}, "bader_charge_of_the_gas's_atoms_at_its_end_e": -0.55, "reaction_energy_eV": {"r²SCAN+rVV10": -2.75, "rev-vdW-DF2": -2.23, "optB88-vdW": -2.15, "spread": "0.60 eV (22%)"}, "vibrations": "calculated", "log10_prefactor_per_second_at_250_C": 12.3, "notes_on_the_results": {"doubts": ["Its reaction energy is that of a lower form of the product, to which no way was calculated."]}}, "other_reactions": [{"equation": "SiMe₂(NMe₂)₂ → SiMe₂(NMe₂)* + NMe₂*", "r²SCAN+rVV10": {"reaction_energy_eV": -2.41}, "notes_on_the_results": {"doubts": ["At 250 °C its product mostly falls back."]}}]}, "AlN": {"cell": "1.00 nm², 144 atoms before the gas, 1×1 k-points and 510 eV", "whole_molecule": {"held_by": "no bond or hydrogen bond, going by distances", "shortest_distances_Å": {"its H to the face's H": 2.11}, "bader_charge_of_the_bound_molecule_e": 0.0, "binding_energy_eV": {"r²SCAN+rVV10": -0.61, "rev-vdW-DF2": -0.52, "optB88-vdW": -0.76, "HSE06-D3(BJ)": -0.6, "ωB97M-V": -0.68, "spread": "0.24 eV (39%)"}, "vibrations": "calculated", "desorption": {"log10_prefactor_per_second_at_250_C": 17.7, "log10_rate_constant_per_second": {"r²SCAN+rVV10": [11.7, 12.9, "at once"], "rev-vdW-DF2": [12.8, "at once", "at once"], "optB88-vdW": [9.9, 11.4, 12.4], "HSE06-D3(BJ)": [11.8, 13.0, "at once"], "ωB97M-V": [10.9, 12.2, 13.1], "spread": [2.9, null, null]}}}, "fastest_reaction_by_r²SCAN+rVV10_at_250_C": {"equation": "N–H* + SiMe₂(NMe₂)₂ → N–SiMe₂(NMe₂)* + HNMe₂", "sort": "exchange of its NMe₂ with the face's N–H", "lengths_at_its_top_Å": {"N–H, parting": 1.69, "H–N, forming": 1.07, "Si–N, forming": 2.26}, "reaction_energy_with_the_by_product_in_the_gas_eV": {"r²SCAN+rVV10": 0.1, "rev-vdW-DF2": 0.2, "optB88-vdW": 0.06, "HSE06-D3(BJ)": 0.03, "ωB97M-V": 0.02, "spread": "0.18 eV (180%)"}, "desorption_barrier_of_the_by_product_eV": {"r²SCAN+rVV10": 0.4, "rev-vdW-DF2": 0.35, "optB88-vdW": 0.5, "HSE06-D3(BJ)": 0.37, "ωB97M-V": 0.42, "spread": "0.15 eV (38%)"}, "vibrations": "calculated", "log10_prefactor_per_second_at_250_C": 8.9}}}, "inhibitor_layers": {"Ru(0001)": {"form": "a layer of SiC₆H₁₇N₂ from SiMe₂(NMe₂)₂, held by C–Ru and N–Ru bonds (SiMe₂(NMe₂)₂ → SiC₆H₁₇N₂* + ½ H₂)", "molecules_in_the_cell": 3, "molecules_per_nm2": 1.9, "height_Å": 5.5, "bonds_to_the_face": {"C–Ru": {"for_each_molecule": 1.7, "mean_Å": 2.22}, "N–Ru": {"for_each_molecule": 1.3, "mean_Å": 2.29}}, "share_of_the_face_hidden_from_above": 0.93, "widest_opening_from_above_Å": 1.3, "widest_opening_with_one_missing_Å": 5.4, "energy_of_adding_the_first_eV": {"r²SCAN+rVV10": -2.2, "rev-vdW-DF2": -1.79, "optB88-vdW": -1.77, "spread": "0.43 eV (20%)"}, "loss_by_heat": {"equation": "C₆H₁₇N₂Si* → CH₂* + C₅H₁₅N₂Si*", "doubts": ["Only the scission of one of each molecule's Si–C bonds was searched. Its other bonds may part far sooner.", "Some of these results are doubtful; see the notes after them."], "reaction_energy_eV": {"r²SCAN+rVV10": -0.59, "rev-vdW-DF2": -0.53, "optB88-vdW": -0.32, "spread": "0.27 eV (46%)"}, "vibrations": "calculated and estimated", "log10_rate_of_crossing_its_top_per_molecule_per_second": {"r²SCAN+rVV10": [10.8, 11.1, 11.4], "rev-vdW-DF2": [10.8, 11.2, 11.4], "optB88-vdW": [8.9, 9.6, 10.1], "spread": [1.9, 1.6, 1.3]}, "notes_on_the_results": {"doubts": ["By r²SCAN+rVV10 at 250 °C its product mostly falls back, so its rate of crossing is an upper limit on its decomposing by this path.", "In C₆H₁₇N₂Si* → CH₂* + C₅H₁₅N₂Si* nothing was followed to the gas. Its products were reached by no joined path, and may still lie far above their lowest places. So the molecule may decompose nearly as fast as it crosses that top.", "Its reaction energy is that of a lower form of the product, to which no way was calculated."]}}, "loss_by_H₂": {"equation": "C₆H₁₇N₂Si* + H₂ → SiMe₂(NMe₂)₂ + H*", "doubts": ["Some of these results are doubtful; see the notes after them."], "reaction_energy_with_the_by_product_in_the_gas_eV": {"r²SCAN+rVV10": 0.63, "rev-vdW-DF2": 0.38, "optB88-vdW": 0.56, "spread": "0.25 eV (40%)"}, "vibrations": "calculated", "log10_rate_per_molecule_per_second": {"r²SCAN+rVV10": [0.7, 1.6, 2.1], "rev-vdW-DF2": [0.1, 0.9, 1.4], "optB88-vdW": [-0.5, 0.5, 1.1], "spread": [1.2, 1.1, 1.0]}, "notes_on_the_results": {"doubts": ["The layer is crowded, in that its weakest molecule gains 1.4 eV less than a lone one in r²SCAN+rVV10. Any one molecule's loss can relieve that, so a fast loss may only thin the layer."]}}}, "AlN": {"no_layer": "No layer was built, since by r²SCAN+rVV10 the whole molecule leaves within a second even at 100 °C, and no reaction that was found would leave a lasting product within an hour at 1 kPa and up to 400 °C."}}, "precursor_on_a_full_layer": {"Ru(0001)": {"note": "These take the layer as given, though r²SCAN+rVV10 doesn't show it to stay at 150 or 250 or 350 °C.", "cell": "1.57 nm², with 178 atoms in the slab and its layer, 2×2 k-points and a cutoff of 540 eV", "whole_molecule": {"held_by": "no bond or hydrogen bond, going by distances", "shortest_distances_Å": {"its O to an inhibitor's H": 2.48}, "height_of_its_Ru_above_the_undisturbed_layer's_highest_heavy_atom_Å": 1.5, "bader_charge_of_the_bound_molecule_e": -0.04, "binding_energy_eV": {"r²SCAN+rVV10": -0.51, "rev-vdW-DF2": -0.39, "optB88-vdW": -0.63, "spread": "0.24 eV (47%)"}, "vibrations": "estimated", "desorption": {"log10_rate_constant_per_second": {"r²SCAN+rVV10": [12.9, "at once", "at once"], "rev-vdW-DF2": ["at once", "at once", "at once"], "optB88-vdW": [11.4, 12.6, "at once"]}}}, "fastest_reaction_by_r²SCAN+rVV10_at_250_C": {"equation": "Ru(tmm)(CO)₃ → C₇H₅O₃Ru* + H*, by C–H scission", "doubts": ["Some of these results are doubtful; see the notes after them."], "sort": "scission of one of its C–H bonds", "lengths_at_its_top_Å": {"C–H, parting": 1.56}, "reaction_energy_eV": {"r²SCAN+rVV10": -0.39, "rev-vdW-DF2": 0.03, "optB88-vdW": -0.02, "spread": "0.42 eV (108%)"}, "vibrations": "estimated", "log10_prefactor_per_second_at_250_C": 11.5, "notes_on_the_results": {"doubts": ["By r²SCAN+rVV10 at 250 °C its H could return within a second, so its rate holds only if that H is carried off.", "Its saddle wasn't followed down to the reactants and the products.", "The search moved inhibitors by up to 3.2 Å across the face, and the energies include that. No barrier to those moves was calculated, so the layer may block more than this shows."]}}, "other_reactions": [{"equation": "[C₆H₁₇N₂Si]* + Ru(tmm)(CO)₃ → [C₆H₁₇N₂Si]Ru(tmm)(CO)₂* + CO, where the inhibitor's group is in square brackets", "doubts": ["Its by-product was started where a simple model of dispersion holds it well, so it may bind more strongly elsewhere on the surface.", "Some of these results are doubtful; see the notes after them."], "r²SCAN+rVV10": {"reaction_energy_with_the_by_product_in_the_gas_eV": 0.87}, "notes_on_the_results": {"doubts": ["Its saddle wasn't followed down to the reactants and the products."]}}]}}, "precursor_on_a_layer_with_one_molecule_missing": {"Ru(0001)": {"note": "These take the layer as given, though r²SCAN+rVV10 doesn't show it to stay at 150 or 250 or 350 °C.", "cell": "1.57 nm², with 152 atoms in the slab and its layer, 2×2 k-points and a cutoff of 540 eV", "not_searched": ["No further reaction was searched, since in the learned potential the precursor reacts freely with the face itself."], "whole_molecule": {"held_by": "bonding of its C to the face's Ru, bonding of its O to the face's Ru and bonding of its Ru to the face's Ru", "shortest_distances_Å": {"its C to the face's Ru": 2.04}, "height_of_its_Ru_above_the_undisturbed_layer's_highest_heavy_atom_Å": -2.4, "bader_charge_of_the_bound_molecule_e": -1.74, "binding_energy_eV": {"r²SCAN+rVV10": -3.38, "rev-vdW-DF2": -2.74, "optB88-vdW": -2.5, "spread": "0.88 eV (26%)"}, "vibrations": "estimated", "desorption": {"log10_prefactor_per_second_at_250_C": 19.5, "log10_rate_constant_per_second": {"r²SCAN+rVV10": [-20.5, -12.8, -7.7], "rev-vdW-DF2": [-13.0, -6.7, -2.5], "optB88-vdW": [-10.0, -4.3, -0.5], "spread": [10.5, 8.5, 7.2]}}}}}, "comparison": {"about": "These are calculated steps on ideal slabs, and no forecast of whether or where a film grows, even where the methods agree. A rule that we built on such steps called 22 of 50 published cases of selective deposition rightly (44%), where always saying “no selectivity” gets 25. What follows comes from the same states as the rates above. The precursor's uptake is how often an empty site gains it for at least a second. Where the bound molecule stays that long, every collision is assumed to count, less any that a calculated saddle before that state turns back. Otherwise it's the collisions times the chance of its likeliest reaction that leaves its central atom there. It has a range where a product can fall back or carry that atom off, or where the whole molecule, if it ignored its neighbours, would fill most sites but leaves within a second, as the further step that uses that state up takes a second or no time. Where r²SCAN+rVV10 has a by-product leave within that second, its calculated exit is the further step, and gives no range. By our own criterion the inhibitor stays where a lone molecule takes the layer's form within 100 s at 100 Pa, and then can't return to the gas within a second. A form that loses an H to a metal, or an acidic one to a bare metallic nitride's N or a metal's adsorbed O (whose hop to the metal is assumed), stays instead unless it's over 0.2 eV uphill in free energy, with that H adsorbed or gone as H₂ at 0.1 Pa, and always where we lack the H's energy. The layer is then taken to be complete, unless heat removes one of its molecules, or takes one over the top of a scission on a metal (other than a β hydrogen's), within a second, which may only thin it, and the precursor then has no rate. Nor has it where a form that wouldn't last crosses such a top, or loses one of two fragments other than H, sooner than it returns to the gas. Otherwise, where no form stays the surface is taken to be clean, though a few molecules may still break there, and where only another form does, whose layer wasn't calculated, the precursor has no rate. A layer is full by our own cut-off on what a further molecule gains, and a missing molecule's site is as it was before the inhibitor came. Further bonds, cross-links and reactions of a molecule's leftover ligands are left out, and only a few sorts of loss were searched. A form that has given off a by-product is assumed not to return, though on a hydroxylated oxide it might, by taking a neighbouring OH's proton.", "the_inhibitor's_fate": {"Ru(0001)": {"note": "These leave out a possible way of decomposing, which wasn't searched.", "r²SCAN+rVV10": ["thins or decomposes", "thins or decomposes", "thins or decomposes"], "rev-vdW-DF2": ["thins or decomposes", "thins or decomposes", "thins or decomposes"], "optB88-vdW": ["thins or decomposes", "thins or decomposes", "thins or decomposes"]}, "AlN": {"r²SCAN+rVV10": ["reacts too slowly to stay", "reacts too slowly to stay", "reacts too slowly to stay"], "rev-vdW-DF2": ["reacts too slowly to stay", "reacts too slowly to stay", "reacts too slowly to stay"], "optB88-vdW": ["reacts too slowly to stay", "reacts too slowly to stay", "reacts too slowly to stay"], "HSE06-D3(BJ)": ["reacts too slowly to stay", "reacts too slowly to stay", "reacts too slowly to stay"], "ωB97M-V": ["reacts too slowly to stay", "reacts too slowly to stay", "reacts too slowly to stay"]}}, "log10_of_the_precursor's_uptake_on_Ru(0001)_over_that_on_AlN": {"without the inhibitor": {"r²SCAN+rVV10": [19.8, 16.8, 14.6], "rev-vdW-DF2": [20.4, 17.3, 15.1], "optB88-vdW": [16.9, 14.4, 12.6], "spread": [3.5, 2.9, 2.5]}}, "at_250_C": {"the inhibitor": "By r²SCAN+rVV10, on Ru(0001) the inhibitor thins or decomposes, and on AlN it reacts too slowly to stay. On Ru(0001) heat breaks up a better-held molecule of the layer in very roughly 10^-11 s (C₆H₁₇N₂Si* → CH₂* + C₅H₁₅N₂Si*, -0.6 eV), though its fragments may rejoin. What that leaves can differ from the calculated gap. On Ru(0001) H₂ removes a better-held molecule of the layer in about 10^-2 s (C₆H₁₇N₂Si* + H₂ → SiMe₂(NMe₂)₂ + H*, +0.6 eV), which may only thin it, as it's crowded. What that leaves can differ from the calculated gap.", "without the inhibitor": "By r²SCAN+rVV10, on Ru(0001) the precursor binds by 4.2 eV and stays, and is assumed to be taken up at every collision, which is an upper limit, as any barrier on its way in is left out. On Ru(0001) its bound state already has a bond far longer than in the gas, and so is partly reacted. On AlN the precursor is taken up by reacting (Ru(tmm)(CO)₃ → Ru(tmm)(CO)₂* + CO), at under 10^-10 s⁻¹. On AlN that reaction may have an easier way than the one that is given, so the rate may be too low. Its calculated uptake is at least tenfold faster on Ru(0001) by all 3 methods."}}, "run_times": {"about": "Measured hours of all the calculations that this pair draws on, most of which other records share. A card is a GPU.", "programs": ["dft", "dft", "PET-MAD-S 1.6.0", "simple-dftd3 1.7"], "r²SCAN+rVV10": {"core_hours": 1670.55, "card_hours": 0.46}, "rev-vdW-DF2": {"core_hours": 214.27}, "optB88-vdW": {"core_hours": 222.81}, "HSE06-D3(BJ)": {"core_hours": 1.83, "card_hours": 0.13}, "ωB97M-V": {"core_hours": 6.57, "card_hours": 0.2}, "searches, and other runs": {"core_hours": 540.78, "card_hours": 0.25}}}